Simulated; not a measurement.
{"property": "adsorption energy", "adsorbate": "Ru(EtCp)(dmpd)", "adsorbate_name": "(2,4-dimethylpentadienyl)(ethylcyclopentadienyl)ruthenium", "adsorbate_formula": "C14H20Ru", "surface": "bare Mo(110)", "series": ["Adsorption of compounds of Ru on bare Mo(110), changing the ligands", "Adsorption of Ru(EtCp)(dmpd) on the close-packed faces of bare metals, changing the metal", "Adsorption of Ru(EtCp)(dmpd) on the metals, nitrides and oxides that meet in selective deposition, changing the surface"], "definition": "The energy of the slab with one adsorbate, less those of the relaxed clean slab and the free adsorbate, so that a negative one means binding. It has no zero-point, thermal or spin–orbit term.", "method": "Plane-wave PAW DFT, with a dipole correction and Gaussian smearing of 0.2 eV, extrapolated to none. r²SCAN+rVV10 relaxed the slabs at a cutoff of 570 eV with a Γ-centred 3×3 mesh. rev-vdW-DF2 and vdW-DF2 each relaxed the lowest structure and its references again, with no search of its own (so a looser form may be lower in it) and with the slab scaled to its own lattice, at 510 eV (570 for vdW-DF2). The free adsorbate is in a box, at Γ with 0.01 eV of smearing, relaxed from a conformer that the learned potential OrbMol chose. The DFT code's cutoffs are the middle of a smooth edge, and its single points have its search for lower electronic states. The slab's runs have no spin, and that with the adsorbate was tested for a magnetic state.", "slab": "The slab was cut from the bulk crystal, with 4 atomic layers. The lowest 2 are held at the bulk's places. Its cell has 64 Mo, and one adsorbate on one side, which is 0.89 per nm².", "search": "The learned potential PET-MAD with D3 and another learned potential proposed poses from 240 starts and 48 further moves. DFT took a few steps in 15 trials, and went on to relax 4. The search was for the whole molecule, and didn't look for its reactions, whose products may lie much lower. One of DFT's starts was a structure from a separate study on the same slab. Whichever whole structure was lowest was relaxed further, with a tolerance of 0.005 eV/Å. A further search with PET-MAD, from 80 more starts, let the molecule's ligands slip on its metal, and DFT's trials include its best whole poses. Starts were put in contact, so a barrier may lie between the gas and a structure here.", "known_errors": "Against 16 measured energies of NH₃ and small organic molecules on Cu, Ag, Au and Pt, r²SCAN+rVV10 failed our check. It missed them by 0.22 eV on average (31% of their mean), always binding too strongly, and changes between like cases by 0.22 eV (42%). The other methods' errors in the energies were 11% in rev-vdW-DF2, 34% in vdW-DF2 and 55% in RPBE (4 cases). None of those adsorbates had Ru. Against the RPA on its own structures, on Cu, Ru, Mo and TiN, r²SCAN+rVV10 bound molecules more strongly by 0.42 eV on average (44%, in 38 cases), and atoms and radicals by 0.45 eV (12%, in 17). rev-vdW-DF2 did so by 21% and 13%. In 70 random cases, two searches that were at least as thorough as this one differed by over 0.05 eV in five (by up to 1.2 eV, or about 50%), and in a sixth only one of them found a minimum with the molecule whole. So a lower structure is missed in a few per cent or more. In 25 cases, 1.3 to 2 times the area moved the energy by 0.02 eV on average (1%), and 0.19 at most. On ten metallic faces two more held layers moved CO's and O's energies by 0.06 eV on average (2%), and by 0.13 at most.", "notes": ["A ligand has slipped or loosened, so that 3 of the molecule's 10 Ru–C bonds are still near a normal length."], "doubts": ["Some of these results are doubtful; see the notes after them."], "adsorption_energy_eV": {"r²SCAN+rVV10": -4.64, "rev-vdW-DF2": -4.16, "vdW-DF2": -1.66}, "agreement": "The 3 functionals agree on the sign. They span 2.98 eV, or 64% of r²SCAN+rVV10's value.", "in_r²SCAN+rVV10": {"geometry": {"about": "A bond here is a distance within 0.4 Å of the sum of two covalent radii, or 0.3 Å with H.", "binding": "Its Ru is bonded to 3 Mo of the surface; 4 of its C are each bonded to 2 Mo of the surface; 2 of its C are each bonded to 1 Mo of the surface; 2 of its C are each bonded to 3 Mo of the surface; 1 of its H is bonded to 1 Mo of the surface. Within the adsorbate 7 Ru–C bonds opened.", "bonds_to_the_surface": {"adsorbate Ru (which had bonds to 10 C) to surface Mo": {"ang": [2.36, 2.58, 2.86], "bond_index_ICOBI": [1.02, 0.6, 0.21]}, "adsorbate C (which had bonds to 2 C, 1 H and 1 Ru) to surface Mo": {"ang": [2.12, 2.27, 2.34, 2.35, 2.38, 2.45, 2.61, 2.63], "bond_index_ICOBI": [0.45, 0.37, 0.34, 0.29, 0.27, 0.27, 0.21, 0.18]}, "adsorbate C (which had bonds to 3 C and 1 Ru) to surface Mo": {"ang": [2.15, 2.28], "bond_index_ICOBI": [0.48, 0.25]}, "adsorbate C (which had bonds to 1 C, 2 H and 1 Ru) to surface Mo": {"ang": [2.23, 2.31, 2.35, 2.41, 2.49, 2.51], "bond_index_ICOBI": [0.39, 0.3, 0.29, 0.24, 0.21, 0.2]}, "adsorbate H (which had bonds to 1 C) to surface Mo": {"ang": [2.1], "bond_index_ICOBI": [0.07]}}, "height_of_its_lowest_C_over_the_outermost_Mo_ang": 1.74, "its_most_changed_bonds_free_and_adsorbed_ang": {"Ru–C": [[2.176, 4.047], [2.153, 3.676], [2.208, 3.431], [2.185, 3.27]], "C–C": [[1.428, 1.56], [1.428, 1.527], [1.43, 1.513], [1.422, 1.498]], "C–H": [[1.087, 1.152], [1.081, 1.135], [1.081, 1.112], [1.081, 1.109]]}, "largest_move_in_the_slab_but_for_H_ang": {"Mo": 0.12}, "shortest_distance_to_its_periodic_images_ang": 2.99}, "parts_of_the_energy_eV": {"straining_the_slab": 0.47, "straining_the_adsorbate": 14.13, "between_its_periodic_images_without_the_slab": -0.01, "joining_the_two_in_those_shapes": -19.23}, "rVV10's_term_within_the_whole_eV": -1.53, "bader_charges_e": {"net_on_the_adsorbate's_atoms": -2.92, "at_its_closest_bonds_before_and_after": {"adsorbate Ru (which had bonds to 10 C)": [0.73, -0.03], "adsorbate C (which had bonds to 3 C and 1 Ru)": [-0.08, -0.15], "adsorbate C (which had bonds to 1 C, 2 H and 1 Ru)": [-0.12, -0.48], "adsorbate H (which had bonds to 1 C)": [-0.01, -0.01]}}, "dipole_of_the_free_adsorbate_debye": 1.55, "work_function_clean_and_covered_eV": [4.74, 3.23], "d_band_centre_of_the_clean_site_from_the_fermi_level_eV": {"Mo": -0.22}, "other_relaxed_structures": [{"binding": "Its Ru is bonded to 3 Mo of the surface; 2 of its C are each bonded to 3 Mo of the surface; 2 of its C are each bonded to 1 Mo of the surface; 3 of its H are each bonded to 1 Mo of the surface. Within the adsorbate 3 Ru–C bonds opened.", "closest_bonds": ["adsorbate Ru (which had bonds to 10 C) to surface Mo, 2.51 Å", "adsorbate Ru (which had bonds to 10 C) to surface Mo, 2.73 Å"], "energy_from_the_same_zero_eV": -4.15}], "structure": {"about": "In Å, from the slab's nearest atom, with z along the outward normal.", "cell_ang": [[10.891, 0.0, 0.0], [-3.63, 10.268, 0.0], [0.0, 0.0, 31.0]], "adsorbate": ["Ru 1.04 -1.37 1.93", "C -2.19 -1.47 1.97", "C -0.93 -1.51 2.81", "C -0.92 -0.71 4.10", "C -2.06 -1.14 5.03", "C -0.46 -2.86 2.75", "C -1.48 -3.69 2.03", "C -2.72 -2.86 1.93", "H -2.92 -0.67 2.21", "H 0.04 -0.86 4.62", "H -1.00 0.36 3.88", "H -1.99 -2.20 5.26", "H -3.03 -0.95 4.57", "H -2.01 -0.58 5.97", "H 0.13 -3.32 3.54", "H -1.56 -4.75 2.32", "H -3.71 -3.16 2.33", "C 0.37 1.76 1.73", "C 1.68 2.24 2.20", "C 1.78 3.34 3.22", "C 2.83 1.37 1.90", "C 2.81 -0.13 2.32", "C 2.71 -0.23 3.85", "C 4.03 -0.85 1.75", "H 0.21 0.65 1.98", "H -0.47 2.35 2.15", "H 1.64 2.94 4.24", "H 1.01 4.10 3.05", "H 2.76 3.82 3.18", "H 3.79 1.82 2.24", "H 1.85 0.32 4.23", "H 3.61 0.20 4.30", "H 2.65 -1.28 4.18", "H 5.00 -0.35 2.05", "H 4.08 -1.89 2.16"], "nearest_atoms_of_the_slab": ["Mo 0.00 0.00 0.00", "Mo -1.82 -2.70 0.02", "Mo 1.82 2.44 0.06", "Mo 5.50 -0.16 -0.04", "Mo 2.79 -0.12 0.04", "Mo -0.95 2.53 -0.06", "Mo -2.73 -0.13 -0.01", "Mo 3.70 -2.67 0.03", "Mo 0.95 -2.69 -0.02", "Mo -0.87 -5.23 0.01", "Mo 4.57 2.43 -0.04", "Mo -4.48 -2.73 -0.02", "Mo -3.64 -5.30 -0.12", "Mo 0.89 5.07 -0.05", "Mo -1.80 5.06 -0.06", "Mo -3.63 2.46 -0.04"]}}, "as_the_other_functionals_relaxed_it": {"rev-vdW-DF2": {"lattice_longer_by_percent": 0.1, "bond_from_its_Ru_to_Mo_ang": 2.37}, "vdW-DF2": {"lattice_longer_by_percent": 2.7, "binding": "Its Ru is bonded to 3 Mo of the surface; 5 of its C are each bonded to 2 Mo of the surface; 2 of its C are each bonded to 1 Mo of the surface. Within the adsorbate 8 Ru–C bonds opened.", "bond_from_its_Ru_to_Mo_ang": 2.4}}, "orbital_levels_from_the_vacuum_eV": {"about": "An empty level within 1.2 eV of the vacuum is left out.", "r²SCAN+rVV10": {"free_adsorbate": {"highest_filled": -4.58}}}, "notes_on_the_results": {"doubts": ["It counts as whole, but has 7 Ru–C bonds stretched by over 18%, and so has gone part of the way to a reaction."]}, "runs_below": "They are those on the slab with its adsorbate, and any that ran out of memory. The references' had like inputs, and are left out with their warnings. The first steps were stopped after six on purpose, which the DFT code can call a failure.", "run_times": ["run in the DFT code that needed more memory, 2 runs: 68 to 243 s each on 8 vCPUs (AMD EPYC, AMD EPYC 9755).", "relaxations with a learned potential, and not DFT (99 atoms): 42 s on one shared H100.", "search for poses with the learned potential PET-MAD-S 1.6.0 and D3, 2 runs (99 atoms): 1,199 to 1,319 s each on 16 vCPUs (AMD EPYC).", "r²SCAN+rVV10 first steps from several poses in the DFT code, 4 runs (99 atoms): 1,189 to 2,746 s each on 8 vCPUs (AMD EPYC, Intel Xeon).", "r²SCAN+rVV10 relaxation, 6 runs (99 atoms): 341 to 4,008 s each on 8 vCPUs (AMD EPYC, AMD EPYC 9755, Intel Xeon).", "r²SCAN+rVV10 single point (99 atoms): 1,205 s on 32 vCPUs (AMD EPYC 9755).", "r²SCAN+rVV10 single point (99 atoms): 524 s on 16 vCPUs (AMD EPYC 9755).", "rev-vdW-DF2 relaxation (99 atoms): 1,003 s on 8 vCPUs (AMD EPYC 9755).", "rev-vdW-DF2 single point (99 atoms): 153 s on 16 vCPUs (AMD EPYC 9755).", "vdW-DF2 relaxation (99 atoms): 1,121 s on 16 vCPUs (AMD EPYC 9755).", "vdW-DF2 single point (99 atoms): 261 s on 16 vCPUs (AMD EPYC 9755)."]}